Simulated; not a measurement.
{"formula": "LaY3Au2", "space_group": "Pmc2_1", "property": "plasma frequency and Fermi velocity", "method": {"name": "r²SCAN", "program": "The DFT code and BoltzTraP2 26.3.1", "known_error": "In our tests on 28 metals, its plasma frequencies missed the measured ones by 13% in the median and were mostly too high, most of all in the magnets Fe and FeSn, at 1.7 and 2.6 times the measured."}, "notes": ["BoltzTraP2 interpolated the bands from 768 irreducible k-points. The sums over the Fermi surface are at 300 K, without spin–orbit coupling. The plasma frequency is Drude's, unscreened. All electrons are taken to have one mean free path λ, which isn't calculated. Correlations that make electrons heavier are left out."], "values": {"plasma_frequency_eV": 2.35, "rms_fermi_velocity_1e5_m_per_s": 2.51, "resistivity_times_mean_free_path_1e-16_ohm_m2": 24.8, "lowest_plasma_frequency_eV": 1.71, "highest_plasma_frequency_eV": 2.91, "resistivity_times_mean_free_path_along_best_axis_1e-16_ohm_m2": 16.6, "resistivity_times_mean_free_path_along_worst_axis_1e-16_ohm_m2": 44.9}, "structure": {"cell": {"a": 5.022, "b": 9.059, "c": 7.233}, "sites": [["La", "2a", 0, 0.0787, 0], ["Y", "2a", 0, 0.3374, 0.3617], ["Y", "2b", 0.5, 0.1692, 0.656], ["Y", "2b", 0.5, 0.4288, 0.0196], ["Au", "2a", 0, 0.3523, 0.7583], ["Au", "2b", 0.5, 0.1623, 0.2565]], "relaxed_in": "r²SCAN", "starting_structure": "a calculated one from the Alexandria database"}, "ground_state": {"method": "r²SCAN", "program": "dft", "energy_above_hull_meV_per_atom": 19, "magnetic_order": "none"}, "notes_on_the_results": {"notes": ["The plasma frequency is 2.91 eV along c, 2.28 along a and 1.71 along b, with a root mean square of 2.35. On their own k-mesh, these sums have 0.92 states per eV and atom at the Fermi level.", "The resistivity times λ is 16.6 × 10⁻¹⁶ Ω m² along c, 26.2 along a and 44.9 along b, with a harmonic mean of 24.8."]}, "run_times": {"this_property": ["r²SCAN single point with band energies, 7 runs (12 atoms, 144 k-points): from 19 s (bands at 52 k-points) to 67 s (bands at 768 k-points) on 16 vCPUs, summing to 4.5 min.", "BoltzTraP2, band interpolation and Boltzmann transport, 4 runs (12 atoms, 9 bands): from 3 s (52 irreducible k-points) to 8 s (768 irreducible k-points) on 4 vCPUs (AMD EPYC), summing to 18 s.", "Together these used 73 vCPU-minutes."]}}